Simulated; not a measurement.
{"formula": "CdTe", "space_group": "P6_3mc", "property": "point defect", "of": {"defect": "Te vacancy"}, "method": {"name": "r²SCAN+rVV10 supercell at one k-point, searched from several starting structures in PBEsol, corrected for its size, and set against HSE06's band edges", "program": "VASP 6.6.1, with our DFT code for the band edges and the permittivity, and pydefect 0.10.1 for the correction", "known_error": "Seven anion vacancies' levels were 0.6 eV from measured ones on average; formation energies were 0.5 eV off for Schottky and Frenkel pairs, nearly all in halides, and a like calculation of neutral oxygen vacancies was 0.8 eV off."}, "notes": ["Charges from +2 to 0 were calculated, in a supercell of 48 atoms whose images lie 11.9 Å apart. There, at one mean-value k-point, away from Γ, VASP relaxed seven defect structures with PBEsol, and then, with r²SCAN+rVV10, the best at each charge that the defect held. A relaxation stops, often at its first step in the second functional, once it is predicted to gain under 4 meV more in the first or 8 meV in the second, and that gain is counted. One that runs out of steps may have up to 50 meV left. The size correction (after Kumagai and Oba) uses a static permittivity of 10.0 to 10.4 by axis.", "Only the nearest neighbours are listed, so longer bonds may be left out.", "The remaining notes are on the crystal's structure and ground state.", "The gap in r²SCAN+rVV10 is typically 20 to 30% too narrow, by our tests.", "With spin–orbit coupling a gap in r²SCAN+rVV10 is usually too narrow, so it needn't be nearer the real one than the gap without."], "caution": "Some of these results are doubtful; see the notes after them.", "values": {"host_band_gap_eV": 1.61, "stable_charges": null, "transition_levels": [{"charges": "+2/0", "above_valence_band_eV": 0.76, "below_conduction_band_eV": 0.86}], "formation_energy_with_fermi_level_at_valence_band_top_eV": {"+2": 0.29, "0": 1.8}, "formation_energy_with_fermi_level_in_mid_gap_eV": 1.8, "growth_for_these_energies": {"favours_the_defect": "most", "chemical_potentials_from_elements_at_0_K_eV": {"Te": -1.03}, "in_equilibrium_with": ["elemental Cd"]}, "opposite_growth": {"chemical_potentials_from_elements_at_0_K_eV": {"Te": 0.0}, "in_equilibrium_with": ["elemental Te"], "adds_to_formation_energy_eV": 1.03}}, "structure": {"cell": {"a": 4.605, "c": 7.55}, "sites": [["Cd", "2b", "1/3", "2/3", 0], ["Te", "2b", "1/3", "2/3", 0.3742]], "relaxed_in": "r²SCAN+rVV10", "starting_structure": "a calculated one from the Materials Project"}, "ground_state": {"method": "r²SCAN+rVV10", "program": "our DFT code", "energy_above_hull_meV_per_atom": 0, "magnetic_order": "none"}, "notes_on_the_results": {"notes": ["Aligned by the mean electrostatic potential, HSE06's valence-band top lies 0.22 eV below r²SCAN+rVV10's, and its conduction-band bottom 0.18 eV above r²SCAN+rVV10's, whose gap is 1.21 eV with the supercell's settings. These values leave out spin–orbit coupling, which narrows the ground state's gap by 0.26 eV. Unless it is said below, a deep level stays put while those edges move, so its depth changes by that edge's shift.", "The level (+2/0) takes more than one electron at once (negative U), and there the charge +1 lies 0.48 eV higher with its electron self-trapped (and its self-interaction taken out).", "At a charge of +2, its 4 nearest Cd (at first 2.82 Å away) move about 0.7 Å outwards. At a charge of 0, one Cd atom nearby moves 1.0 Å towards the site, and then has 1 Cd at 2.80 Å and 3 Te at 2.96 to 3.20 Å, while 3 other Cd atoms move 0.5 to 0.9 Å.", "The following capture's numbers are only for information, and aren't settled, since one of its two states is never stable. At a charge of +1 the defect can capture a hole from the valence-band top, which frees 1.23 eV. The atoms then move, by 14.2 amu^½ Å in mass-weighted distance, and give 0.90 eV to phonons, so the emission peaks at 0.33 eV. Of that relaxation, 0.09 eV is the correction for the cell's size, mostly for the ions' polarisation beyond it. The motion and its forces are only those within the cell. By the forces that set off that motion, the phonons' mean energy is 9 meV, and so the Huang–Rhys factor is 104. That makes the band 0.21 eV wide at half its height in the cold, and 0.51 eV at 300 K. The two states' parabolas cross 0.03 eV up, which is the classical barrier to capture without light. Any error in HSE06's gap passes into these energies. This capture is at the level (+2/+1), 1.23 eV above the valence-band top and 0.38 eV below the conduction-band bottom. That isn't among the levels above, since the state at a charge of +1 misses being stable by 0.48 eV where it comes nearest. In that state the electron traps itself. 39% of its orbital is on one Cd, with 29% in all on three Te nearby. The Cd's 3 bonds to Te, of 2.75 Å, lengthen by 0.18 Å. The Cd moves 1.20 Å relative to those neighbours.", "No run was made at a negative charge, since the search stops where PBEsol shows no level of the defect's own for more electrons, so such a state isn't ruled out.", "A separate search, for the crystal's doping limits, found this defect lower, with a formation energy at the valence-band top of 4.76 eV at a charge of −2. So which charges are stable isn't settled, nor is any level or energy that this undercuts.", "These numbers aren't settled, and are only for information. The charges that came out stable are +2 and 0.", "With the Fermi level at the valence-band top, the formation energy is 1.53 eV at a charge of +1. By these runs that charge is never stable.", "Another form of this crystal is 3 meV per atom lower, so this one may be unstable to a distortion that this supercell can't hold."]}, "run_times": {"this_property": ["Our DFT code, r²SCAN single point, 2 runs (4 atoms): 6 s (75 k-points) and 7 s (320 k-points) on 4 vCPUs (AMD EPYC).", "Our DFT code, r²SCAN single point with band energies, 3 runs (4 atoms): from 6 s (75 k-points, bands at 3 k-points) to 10 s (75 k-points, bands at 60 k-points) on 4 vCPUs, summing to 22 s.", "Our DFT code, HSE06 single point (4 atoms, 144 k-points): 20 s on 16 vCPUs (AMD EPYC).", "Our DFT code, r²SCAN DFPT Γ-point phonons, permittivity and Born charges with their ground state (4 atoms, 196 k-points, 600-point k-mesh for the density and further k-points of its own for the field's response): 91 s on 4 vCPUs (AMD EPYC).", "pydefect, finite-size charge corrections, 9 runs: 2 to 4 s each on 4 vCPUs, summing to 27 s.", "Its runs, timed or not, include those on the perfect crystal, and any on an element, but not those behind its hull of competing phases."]}}